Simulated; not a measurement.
{"formula": "AgI", "space_group": "P6_3mc", "property": "relaxed structure and ground state", "method": {"name": "r²SCAN+D4", "program": "dft", "in_general": "The crystal is relaxed with density functional theory in a plane-wave PAW code, using r²SCAN+D4, with spin. That is r²SCAN, a meta-GGA functional, with the D4 correction for dispersion forces. DFT starts from a learned potential's guess (PET-MAD or PET-OMat) where that lies near the starting structure, and from the starting structure too where the guess goes far. A few collinear magnetic orders are tried wherever a moment survives, and the relaxation keeps the starting symmetry unless such an order lowers it. All this is at 0 K, for perfectly ordered crystals, without zero-point energy, spin–orbit coupling or a Hubbard U. D4 adds an attraction between pairs of atoms, whose strength goes by their elements, their numbers of neighbours and their estimated charges, and a term for triples. For many elements the pairs' strength can change abruptly with the number of neighbours, which put steps of up to 40 meV per atom in the energies of their measured crystals as we scaled the cells. Such steps turned up with Be, Na, Mg, K, Ca, Cr, Mn, Fe, Co, Ni, Rb, Sr, Tc, Ru, Pd, In, Sn, Cs, Ba, Eu, Re, Os, Tl and Pb, though seldom with some of them. Smaller ones, of up to about 7 meV per atom, also turned up with some of the other elements, most often Mo and W.", "caveats": ["Spin–orbit coupling, which is left out, may narrow this gap. In our tests on 207 iodides, pooled over methods from PBE and r²SCAN to hybrids and G₀W₀, it took 0.2 eV off the gap in the median, and up to 0.5."]}, "values": {"volume_Å3_per_atom": 34.96, "density_g_per_cm3": 5.58, "formation_energy_eV_per_atom": -0.277, "band_gap_eV": 1.86, "least_direct_gap_eV": 1.86, "magnetic_order": "none"}, "structure": {"cell": {"a": 4.622, "c": 7.56}, "sites": [["Ag", "2b", "1/3", "2/3", 0], ["I", "2b", "1/3", "2/3", 0.3745]], "relaxed_in": "r²SCAN+D4", "starting_structure": "a measured one from the Crystallography Open Database", "before_relaxation": {"space_group": "P6_3mc", "cell": {"a": 4.59, "c": 7.52}, "sites": [["Ag", "2b", "1/3", "2/3", 0], ["I", "2b", "1/3", "2/3", 0.37]]}}, "measured": ["Measured at an unlisted temperature: a = 4.590 Å and c = 7.520 Å (Helmholz, The Journal of Chemical Physics, 1935; COD 1011025). Cells that old were often given in kX units, and so may be 0.2% too short. The relaxed volume is 1.9% larger. In the measured cell, the relaxed fractional coordinates put every atom within 0.02 Å of its measured place."], "notes_on_the_results": {"notes": ["Relaxed AgI: space group P6_3mc, 4 atoms in the primitive cell, 34.96 Å³ per atom, 5.58 g/cm³", "Neighbours: Ag has 4 I at 2.83 Å [AgI₄ tetrahedron]. I has 4 Ag at 2.83 Å.", "Formation energy: −0.277 eV per atom, from fcc Ag (space group Fm-3m) and solid I₂ (space group Cmce).", "Magnetism: no moments survive from a start with parallel spins.", "Band gap (r²SCAN+D4): 1.86 eV, direct, at Γ. Spin–orbit coupling, which is left out, may narrow this gap. In our tests on 207 iodides, pooled over methods from PBE and r²SCAN to hybrids and G₀W₀, it took 0.2 eV off the gap in the median, and up to 0.5."]}, "run_times": {"this_calculation": ["The learned potential PET-MAD, first guess at the structure, which DFT may not use (4 atoms): 11 s on 4 vCPUs (AMD EPYC).", "r²SCAN+D4 single point, 2 runs (4 atoms): 7 s (75 k-points, spin-polarised) and 9 s (320 k-points) on 4 vCPUs.", "r²SCAN+D4 relaxation (4 atoms, 75 k-points, 9 steps): 15 s on 4 vCPUs (AMD EPYC).", "r²SCAN+D4 single point with band energies, 2 runs (4 atoms, 75 k-points): 2 s (bands at 3 k-points) and 6 s (bands at 60 k-points) on 4 vCPUs (AMD EPYC).", "Together these used 3.3 vCPU-minutes."]}}